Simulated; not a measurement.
{"formula": "La4Ti3O12", "space_group": "R-3", "property": "dielectric response", "method": {"name": "r²SCAN perturbation theory, at 0 K", "program": "dft", "known_error": "In our tests against measurements, in r²SCAN, electronic permittivities over 5, in transition metals' compounds, were typically 16% too high (12 crystals), and static ones over 40 were from 6 to 130% too high, the largest worst (8, mostly measured at room temperature)."}, "notes": ["The indices and the reflectance, at normal incidence, hold well below the gap and above the vibrations, and the polarisability is by Clausius and Mossotti's relation. A single permittivity is a mean over directions, and the single index and the reflectance follow from the mean electronic permittivity. The principal indices are listed lowest first, and the birefringence is their spread.", "Tensors have x along a and y in the plane of a and b, and a Born tensor is that of the atom at its site's listed position, with a row for each direction of the field. An element's sites are numbered in the structure's order.", "The listed frequencies are harmonic, at Γ and transverse, with each degenerate set given once. Stability away from Γ wasn't calculated.", "The remaining notes are on the crystal's structure and ground state.", "In a wide-gap oxide of Ti, V, Nb, Ta, Mo or W, the gap in r²SCAN is typically 0 to 15% below the measured edge of absorption, by our tests."], "structure": {"cell": {"a": 5.562, "c": 26.213}, "sites": [["La", "6c", 0, 0, 0.134], ["La", "6c", 0, 0, 0.2877], ["Ti", "3a", 0, 0, 0], ["Ti", "6c", 0, 0, 0.4245], ["O", "18f", -0.0011, 0.4408, 0.2921], ["O", "18f", 0.0056, 0.5697, 0.8778]], "relaxed_in": "r²SCAN", "starting_structure": "a measured one from the Crystallography Open Database"}, "values": {"static_permittivity": 58.6, "electronic_permittivity": 5.5, "ionic_permittivity": 53.1, "refractive_index": 2.35, "principal_refractive_indices": [2.243, 2.395, 2.395], "birefringence": 0.151, "reflectance_below_the_gap": 0.162, "electronic_polarisability_Å3_per_formula_unit": 33.5, "static_permittivity_tensor": [[64.1, 0, 0], [0, 64.1, 0], [0, 0, 47.7]], "electronic_permittivity_tensor": [[5.74, 0, 0], [0, 5.74, 0], [0, 0, 5.03]], "born_charges_e": [{"site": "La1", "mean": 4.65, "tensor": [[4.59, 0.23, 0], [-0.23, 4.59, 0], [0, 0, 4.77]]}, {"site": "La2", "mean": 4.2, "tensor": [[4.57, -0.16, 0], [0.16, 4.57, 0], [0, 0, 3.46]]}, {"site": "Ti1", "mean": 6.04, "tensor": [[6.41, 0.02, 0], [-0.02, 6.41, 0], [0, 0, 5.29]]}, {"site": "Ti2", "mean": 5.45, "tensor": [[6.0, -0.12, 0], [0.12, 6.0, 0], [0, 0, 4.36]]}, {"site": "O1", "mean": -2.94, "tensor": [[-3.54, -0.45, 1.06], [-0.5, -2.68, 0.51], [0.96, 0.38, -2.61]]}, {"site": "O2", "mean": -2.83, "tensor": [[-2.93, -0.62, 0.44], [-0.59, -3.09, 0.58], [0.5, 0.75, -2.47]]}], "infrared_active_frequencies_cm-1": [94, 108, 134, 145, 204, 252, 298, 307, 316, 332, 367, 378, 427, 445, 519, 526, 549, 741], "permittivity_that_each_adds": [11.0, 10.6, 0.46, 12.8, 6.75, 5.41, 1.96, 1.68, 0.01, 0.55, 0.13, 0.14, 0.05, 0.02, 0.48, 0.64, 0.46, 0.0], "other_optical_frequencies_cm-1": [86, 110, 125, 133, 163, 232, 236, 267, 276, 329, 352, 418, 450, 482, 513, 535, 695, 756], "highest_polar_longitudinal_frequency_cm-1": 743}, "ground_state": {"method": "r²SCAN", "program": "dft", "energy_above_hull_meV_per_atom": 9, "magnetic_order": "none"}, "notes_on_the_results": {"notes": ["Of the 53.1 that the ions add to the mean permittivity, 12.8 comes from the vibration at 145 cm⁻¹ (kinetic energy 52% O and 47% La), 11.0 from that at 94 cm⁻¹ (59% La and 35% O) and 10.6 from that at 108 cm⁻¹ (62% La and 33% O). The polar vibrations' mean frequency, weighted by what each adds and taken over inverse squares, is 131 cm⁻¹.", "The lowest optical vibration's kinetic energy is 55% O and 38% La, and the highest one's 100% O.", "The structure's symmetry forbids piezoelectricity."]}, "run_times": {"this_property": ["r²SCAN DFPT Γ-point phonons, permittivity and Born charges with their ground state (19 atoms, 49 k-points, 64-point k-mesh for the field's response in a reduced basis): 6.3 min on 16 vCPUs (AMD EPYC)."]}}